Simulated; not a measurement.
{"formula": "Rb3PaU2S6", "space_group": "C2/m", "property": "orbital make-up of the electronic states", "method": {"name": "r²SCAN+rVV10, with Löwdin's projections of the states", "program": "our DFT code", "known_error": "In our tests on 61 crystals, our DFT code and VASP agreed within 0.05 eV on a centre and 1 point on a share nine times in ten, but another choice of orbitals often changes a share by 10 to 60% of itself, and typically moves a centre by 0.1 eV, or by 0.3 for an early metal's d and 0.7 for a metal's p."}, "notes": ["Our DFT code projects the states on free atoms' orbitals, made orthogonal by Löwdin's method, and our own script averages over energy, so counts and shares are approximate.", "A shell's centre is the mean energy of the middle 80% of its filled states, over all its element's atoms, and its marks are the means around their 10% and 90% points. Its count includes its share of the bonds, so a formally empty shell has one too.", "Energies are from the Fermi level, and states are counted down to −12 eV, or −17 for Rb 4p, Pa 6d, U 6d and S 3p. A shell may have gaps between its marks, so its centre is a mean and needn't be a level. Weight in a distant band can pull a mark far out, and the centre too.", "In reality the 5f states of Pa and U are much changed by spin–orbit coupling and by correlation, which are left out, so their figures are only a rough guide.", "Densities of states are of both spins, and are converged to about 5%, except beside narrow peaks and in dips. Those at the Fermi level are averaged over about 0.1 eV, so beside a steep edge they take in its tail.", "The empty d shell of Rb isn't projected on, though those of Ca, Sr and Ba are. So the other atoms' figures take in part of that weight, and can read up to about a fifth higher than they would beside one of those three.", "The rest of the states lies in shells that aren't named, such as most elements' outer s, or in no orbital, as between the atoms. Most metals' empty p shells aren't projected on, so their neighbours' counts and shares take in part of that weight.", "The d shells of Pa and U are wide enough to take in part of the neighbours' states, so their weight in the filled states and at the Fermi level can be too high.", "These states are calculated without spin–orbit coupling, which would split Rb 4p.", "The remaining notes are on the crystal's structure and ground state.", "Few compounds of Pa have been made, so a missing competing phase is likelier than usual.", "A partly filled 5f shell has several states in r²SCAN, and a calculation can end in one that is up to 0.1 eV per atom above the lowest, with another gap and another ranking of the magnetic orders.", "The ground state's moments on protactinium and uranium are the spins alone, without the orbital moments that spin–orbit coupling brings. The real moments on protactinium and uranium, and their order, may be quite different, or they may vanish.", "r²SCAN puts the filled 5f levels of protactinium and uranium too high and the empty ones too low, which can close a gap.", "r²SCAN+rVV10 can give a metal moments that are too large, or that the real one lacks, and can choose the wrong order."], "structure": {"cell": {"a": 7.033, "b": 12.183, "c": 8.089, "beta": 106.85}, "sites": [["Rb", "2a", 0, 0, 0], ["Rb", "4g", 0, 0.3319, 0], ["Pa", "2d", 0, 0.5, 0.5], ["U", "4h", 0, 0.1665, 0.5], ["S", "4i", 0.2395, 0, 0.7014], ["S", "8j", 0.2308, 0.3361, 0.7008]], "relaxed_in": "r²SCAN+rVV10", "starting_structure": "a calculated one from the Alexandria database"}, "values": {"filled_shells": {"Rb 4p": {"electrons_per_atom": 6.0, "centre_eV": -12.77, "lower_mark_eV": -13.4, "upper_mark_eV": -12.5}, "Pa 6d": {"electrons_per_atom": 2.5, "centre_eV": null, "lower_mark_eV": null, "upper_mark_eV": -1.3}, "Pa 5f": {"electrons_per_atom": 1.8, "centre_eV": -1.41, "lower_mark_eV": -4.1, "upper_mark_eV": -0.2}, "U 6d": {"electrons_per_atom": 2.2, "centre_eV": null, "lower_mark_eV": null, "upper_mark_eV": -0.8}, "U 5f": {"electrons_per_atom": 3.0, "centre_eV": -1.02, "lower_mark_eV": -3.2, "upper_mark_eV": -0.6}, "S 3p": {"electrons_per_atom": 4.7, "centre_eV": -4.22, "lower_mark_eV": -5.3, "upper_mark_eV": -3.5}}, "states_at_the_fermi_level_per_eV_per_atom": 0.43, "mean_states_per_eV_per_atom_in_ranges_from_the_fermi_level": {"−1.5 to 0 eV": 0.45, "−0.3 to 0 eV": 0.22, "0 to 0.3 eV": 0.54, "0 to 1.5 eV": 1.44}, "shares_at_the_fermi_level_percent": {"Pa 5f": 48, "U 6d": 21, "U 5f": 15, "Pa 6d": 5, "S 3p": 5, "the rest": 6}, "states_at_the_fermi_level_per_eV_per_atom_of_its_element": {"Pa 6d": 0.24, "Pa 5f": 2.49, "U 6d": 0.54, "U 5f": 0.39, "S 3p": 0.04}}, "ground_state": {"method": "r²SCAN+rVV10", "program": "our DFT code", "energy_above_hull_meV_per_atom": 11, "magnetic_order": "antiferromagnetic"}, "notes_on_the_results": {"notes": ["Part of Pa 6d lies far down, among the s bands, which pull its lower mark down to −13.9 eV, and can pull its centre too, which comes out at −5.45 eV, so neither is given as a value.", "Part of U 6d lies far down, among the s bands, which pull its lower mark down to −13.8 eV, and can pull its centre too, which comes out at −5.14 eV, so neither is given as a value.", "Within 1.5 eV of the Fermi level the density of states, per eV and atom and averaged over about 0.1 eV, is highest (2.42) at +1.30 eV. Unaveraged, it is under 0.002, as in a gap or a very light band, from about −3.23 to −1.13 eV.", "The remaining notes are on the crystal's structure and ground state.", "Spin–orbit coupling takes the ground state's density of states at the Fermi level from 0.43 to 0.29 per eV per atom."]}, "run_times": {"this_property": ["Our DFT code, r²SCAN+rVV10 single point with density of states (24 atoms, 108 k-points, 605-point k-mesh for the density of states, spin-polarised): 12 min on 16 vCPUs (Intel Xeon)."]}}